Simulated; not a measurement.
{"material": "amorphous Zn₄₅In₃₉W₁₆ oxide", "nominal_atomic_percent": {"In": 15.51, "O": 60.24, "W": 6.36, "Zn": 17.89}, "how_its_cells_were_made": "The learned potential PET-MAD-S 1.6 cooled 6 melts of about 100 atoms (starting temperature 2900 to 3400 K) at 63 to 220 K/ps, with its pressure corrected to DFT's, to 45% of their starting temperature, and then to 300 K in a few ps. VASP, in r²SCAN+rVV10 without spin, then relaxed each glass's atoms and volume at 0 K. Springs kept the hot anions from pairing. So fast a quench leaves more disorder than a real glass has, and the composition may really crystallise or unmix.", "cell": "Number 3 of 6. One cell's values scatter about the glass's.", "atoms_in_the_cell": {"In": 16, "O": 60, "W": 6, "Zn": 18}, "structure": {"method": "A learned potential's quench, last relaxed in r²SCAN+rVV10 by our DFT code.", "cubic_cell_side_angstrom": 10.924, "positions_angstrom": {"In": [[9.81, 3.24, 9.45], [9.07, 10.45, 3.39], [3.71, 1.46, 4.81], [0.98, 4.17, 4.19], [4.21, 3.66, 1.57], [9.21, 9.58, 6.61], [8.29, 4.63, 4.18], [10.74, 5.43, 6.73], [0.84, 10.79, 8.58], [3.78, 10.18, 7.25], [4.96, 4.43, 4.64], [0.81, 8.78, 0.54], [0.33, 7.51, 3.6], [10.26, 1.92, 5.9], [5.2, 6.53, 7.33], [2.88, 4.27, 7.19]], "O": [[7.01, 0.25, 3.31], [9.98, 3.41, 4.51], [5.03, 9.78, 8.92], [1.87, 8.65, 4.72], [10.81, 0.1, 6.75], [7.79, 3.51, 2.56], [5.03, 10.79, 5.54], [2.68, 8.9, 10.35], [0.83, 5.35, 2.46], [4.62, 10.3, 1.0], [2.0, 7.97, 2.12], [5.11, 7.63, 0.0], [6.99, 6.25, 1.64], [2.55, 0.64, 9.54], [7.62, 8.81, 2.4], [0.42, 1.82, 9.2], [4.24, 8.24, 6.54], [6.98, 3.06, 5.26], [0.15, 0.45, 3.82], [4.93, 2.66, 3.3], [8.66, 7.45, 10.83], [4.09, 5.35, 2.93], [3.25, 3.17, 9.0], [0.26, 2.34, 1.79], [2.78, 2.22, 0.85], [1.58, 5.98, 7.76], [4.21, 3.08, 6.05], [7.19, 9.97, 10.71], [2.13, 2.55, 3.65], [8.69, 0.51, 5.36], [1.83, 9.21, 7.68], [9.77, 8.82, 4.58], [3.19, 5.2, 0.4], [8.46, 10.24, 8.5], [8.81, 5.77, 5.92], [0.71, 7.06, 10.2], [3.83, 5.71, 5.92], [9.96, 7.76, 7.45], [0.94, 6.12, 5.06], [9.22, 10.83, 1.29], [2.52, 0.6, 6.34], [9.31, 4.5, 0.21], [3.97, 5.76, 8.76], [8.86, 2.74, 7.46], [2.92, 0.21, 3.27], [0.95, 3.89, 10.3], [5.75, 4.03, 0.23], [10.51, 9.93, 10.07], [6.48, 5.91, 4.51], [7.28, 8.9, 5.76], [0.94, 3.56, 6.39], [9.64, 5.15, 8.54], [6.42, 4.48, 7.73], [6.25, 1.53, 7.61], [8.62, 1.59, 10.14], [10.22, 8.19, 1.87], [4.93, 8.52, 3.29], [6.8, 7.26, 8.36], [9.1, 6.41, 3.2], [1.23, 10.73, 1.3]], "W": [[1.3, 1.09, 2.55], [7.07, 2.96, 7.07], [4.39, 9.19, 10.56], [8.79, 10.77, 10.46], [8.43, 7.4, 1.69], [2.13, 2.35, 10.06]], "Zn": [[4.95, 5.56, 10.37], [7.49, 4.32, 0.87], [9.94, 6.15, 10.17], [6.98, 9.08, 8.82], [5.44, 8.81, 5.12], [8.39, 6.5, 7.76], [3.07, 9.19, 3.2], [6.85, 0.17, 5.41], [8.24, 7.4, 4.94], [2.56, 6.16, 1.9], [2.54, 7.22, 5.9], [5.53, 6.7, 2.91], [5.96, 9.93, 2.33], [0.77, 7.76, 8.34], [1.28, 10.19, 5.62], [2.15, 5.73, 9.75], [0.03, 4.17, 1.21], [6.77, 2.08, 3.08]]}}, "density": {"method": "The volume that VASP's r²SCAN+rVV10 gave after the learned potential's quench.", "known_error": "It was 4% from the measured density (root mean square) in 45 oxide glasses and dense films.", "g_per_cm3": 6.47}, "thermal_conductivity": {"method": "Calculated by the harmonic theory of Allen and Feldman, in r²SCAN+rVV10 without spin, by our plane-wave PAW DFT code. That relaxed the cell's atoms again at its volume, to 0.003 eV/Å, and found its force constants by perturbation theory, at 500 eV and Γ. They were interpolated to 4×4×4 wavevectors, with the long-ranged forces of the Born charges. A mode's diffusivity sums its couplings to the others by the heat flux, and we gave that sum's delta function a Gaussian's standard deviation of 0.95 meV, which is four spacings of the lower half of the modes. The modes have Bose–Einstein statistics, and the structure is frozen at every temperature. Anharmonicity, the long free paths of sound waves, any electrons' heat and a film's interfaces are left out.", "known_error": "It usually reads low, and it failed its check on films. For about 55 bulk oxide glasses at room temperature, it gave a median 0.8 of the measured value, and 0.65 to 1.1 for eight in ten. About a quarter of those were measured as diffusivities, which we multiplied by our own heat capacities. For 19 oxide and nitride films the median was 0.8 too, but that range was 0.5 to 1.6, and it predicted the changes between one laboratory's films no better than assuming none. In–Zn and In–Ga–Zn oxides read 0.45 to 0.75, and no oxide of Hf or Zr could be checked. Other temperatures are nearly unchecked, and the cold values can be much lower still, as Si₃N₄'s was at 100 K.", "at_300_k_w_per_m_k": 0.667, "along_x_y_and_z_at_300_k_w_per_m_k": [0.637, 0.678, 0.688], "by_temperature_w_per_m_k": {"100 K": 0.404, "150 K": 0.512, "200 K": 0.584, "250 K": 0.633, "300 K": 0.667, "400 K": 0.709, "500 K": 0.731, "600 K": 0.745}}, "dielectric_response": {"method": "Perturbation theory in r²SCAN+rVV10 by our DFT code, on a shifted 2×2×2 mesh, with the ions' part from the harmonic modes at Γ. One soft mode can dominate that part in a cell.", "known_error": "These weren't themselves checked against measurements. In 356 oxide cells both constants were a median 2% above those of a method in VASP, whose static constant erred by about 25% against measured oxides. That one was 1.6 to 1.8 times too high for five of nine films with much La or Zr, and only 0.4 to 0.6 of the four highest measured constants, those of Nb₂O₅, SrTa₂O₆, LaLuO₃ and a bismuth borate.", "electronic_dielectric_constant": 4.17, "static_dielectric_constant": 16.1, "mean_born_charges_e": {"In": 3.34, "O": -2.03, "W": 4.99, "Zn": 2.14}}, "notes_on_the_results": {"remarks": ["2 of the 6 melts showed Bragg peaks at first, and ended amorphous only when cooled again, faster."]}, "run_times": ["r²SCAN+rVV10 relaxation, perturbation theory with a field and Allen–Feldman sums in our DFT code (100 atoms): 576 s on 16 vCPUs (AMD EPYC)."]}